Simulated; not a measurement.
{"formula": "CsRb2Au3P2", "space_group": "R-3m", "property": "refractive index and optical absorption", "method": {"name": "r²SCAN+rVV10 by independent particles, moved to HSE06's gap, without excitons, local fields, phonons or spin–orbit coupling", "program": "dft", "known_error": "In our tests on 54 crystals with direct gaps over 1.2 eV, it missed the refractive index measured below the gap by 3% on average, while Abbe numbers were about a quarter too high, and absorption near the edge was often only half the measured."}, "notes": ["If p, d or f levels of Au form a band edge, spin–orbit coupling mixes them, which can brighten a weak or forbidden transition, though not one that parity forbids, and can shrink the spread between polarisations.", "The onsets share the error of HSE06's gap. In our tests on 150 semiconductors to which it gave 1 to 4 eV, HSE06 missed the measured gap by 0.3 eV on average, and was up to about 1 eV too narrow in ionic ones.", "Coordinates of k are in the reciprocal axes of the conventional cell.", "The remaining notes are on the crystal's structure and ground state.", "The gap in r²SCAN+rVV10 is typically 20 to 30% too narrow, by our tests.", "With spin–orbit coupling a gap in r²SCAN+rVV10 is usually too narrow, so it needn't be nearer the real one than the gap without."], "caution": "Some of these results are doubtful; see the notes after them.", "structure": {"cell": {"a": 6.293, "c": 20.195}, "sites": [["Cs", "3a", 0, 0, 0], ["Rb", "6c", 0, 0, 0.4122], ["Au", "9d", 0.5, 0, 0.5], ["P", "6c", 0, 0, 0.2442]], "relaxed_in": "r²SCAN+rVV10", "starting_structure": "a calculated one from the Open Quantum Materials Database"}, "values": {"refractive_index_at_long_wavelengths": 2.71, "electronic_permittivity": 7.35, "refractive_index_at_589_nm": 3.3, "refractive_index_at_589_nm_by_polarisation": {"across c": 3.48, "along c": 2.91}, "birefringence_at_long_wavelengths": 0.218, "birefringence_at_589_nm": 0.577, "abbe_number": null, "onset_of_direct_absorption_at_1_per_μm_eV": 1.97, "onset_above_band_gap_eV": 0.16, "onset_of_direct_absorption_at_10_per_μm_eV": 2.46, "direct_absorption_at_589_nm_per_μm": 1.1, "efficiency_of_an_ideal_solar_cell_0.5_μm_thick_by_direct_absorption_percent": 21.7}, "ground_state": {"method": "r²SCAN+rVV10", "program": "dft", "energy_above_hull_meV_per_atom": 0, "magnetic_order": "none"}, "notes_on_the_results": {"notes": ["Every transition is moved up by 0.35 eV, which makes the least direct gap 1.82 eV, as in HSE06. That is also its band gap, to within 0.02 eV.", "The transition across r²SCAN+rVV10's least direct gap, at the zone-boundary point k = (0, 0.5, 1), is weak: its Kane energy 2|p|²/m is 0.53 eV, as a mean over polarisations (0.46 across c and 0.67 along c). The first transition at that point whose mean Kane energy is 1 eV or more lies 0.83 eV higher.", "Some polarisation reaches 1 per μm at 1.88 eV, and at 2.12 eV all of them do, a spread of 0.24 eV. By axis, it is first reached at 2.12 eV across c and 1.88 eV along c.", "Up to 9 eV, the mean ε₂, smoothed by 0.1 eV, has peaks of 11 at 3.1 eV and 9.0 at 4.6 eV.", "Light of 589 nm lies above the direct gap, so the index there is the real part of a complex one, which we haven't tested and which can change fast with the wavelength. The mean index rises by 0.8348 from 656 to 486 nm, for an Abbe number of 2.8, which doesn't count, since the crystal absorbs at or near those wavelengths.", "Sunlight (AM1.5G) offers 19.4 mA/cm² above the band gap of 1.81 eV, of which a film 500 nm thick on a mirror, with no reflection at its front, absorbs 15.7. With only the radiative loss of a perfect absorber with that gap, a film's efficiency would be 21.7%.", "Spin–orbit coupling, which is left out, narrows the band gap by 0.11 eV, but hardly changes the least direct one."]}, "run_times": {"this_property": ["HSE06 single point with band energies (8 atoms, 108 k-points, bands at 5 k-points): 30 s on 16 vCPUs (Intel Xeon).", "r²SCAN+rVV10 single point with independent-particle optics (8 atoms, 108 k-points, 89 bands, k·p interpolation between the k-points): 59 s on 4 vCPUs (Intel Xeon).", "r²SCAN+rVV10 single point with independent-particle optics (8 atoms, 108 k-points, 1 k-point for the optics, 14 empty bands): 36 s on 4 vCPUs (Intel Xeon).", "Together these used 14 vCPU-minutes."]}}